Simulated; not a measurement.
{"formula": "PuHF", "space_group": "P4/nmm", "property": "band gap", "method": {"name": "HSE06, without phonons or spin–orbit coupling", "program": "dft", "known_error": "In our tests HSE06 left no gap in two magnets that are measured to have one of about 1 eV or more."}, "notes": ["The calculation keeps the crystal's symmetry, so it could miss a gap that needs orbitals or charges to order, or atoms to pair.", "The remaining notes are on the crystal's structure and ground state.", "A partly filled 5f shell has several states in r²SCAN, and a calculation can end in one that is up to 0.1 eV per atom above the lowest, with another gap and another ranking of the magnetic orders. In our tests, r²SCAN's volumes for metals with moments on plutonium ran from 6% too small to 10% too large.", "The ground state's moments on plutonium are the spins alone, without the orbital moments that spin–orbit coupling brings. The real moments on plutonium, and their order, may be quite different, and in many such metals they vanish.", "DFT can miss strong correlation in the 5f bands of plutonium, so the real states at the Fermi level may be quite different.", "Without a U, r²SCAN can turn an insulating oxide or halide with moments into a metal.", "r²SCAN can give a metal moments that are too large, or that the real one lacks, and can choose the wrong order."], "caution": "The crystal's structure or ground state is in some doubt; see the notes after the results.", "structure": {"origin_choice": 2, "cell": {"a": 3.894, "c": 5.787}, "sites": [["Pu", "2c", 0.25, 0.25, 0.2236], ["H", "2a", 0.75, 0.25, 0], ["F", "2b", 0.75, 0.25, 0.5]], "relaxed_in": "r²SCAN", "starting_structure": "a calculated one from the Alexandria database"}, "values": {"band_gap_eV": 0.0}, "ground_state": {"method": "r²SCAN", "program": "dft", "energy_above_hull_meV_per_atom": 68, "band_gap_eV": 0.0, "band_gap_with_spin_orbit_eV": 0.0, "magnetic_order": "ferromagnetic", "kind_of_order_is_decided_in_this_method": false}, "notes_on_the_results": {"notes": ["It isn't counted as a half-metal in HSE06: the majority spin has a gap of 0.05 eV, but the Fermi level lies at or beyond its lower edge.", "The remaining notes are on the crystal's structure and ground state.", "The magnetic order is undecided, since the lowest states are too close to rank with confidence.", "A distortion to a lower symmetry strains the crystal by up to 0.3% and shifts atoms by up to 0.04 Å, which is averaged out in the structure that is given.", "Spin–orbit coupling takes the ground state's density of states at the Fermi level from 0.53 to 0.28 per eV per atom. So large a change may come from a sharp peak, and is then unreliable."]}, "run_times": {"this_property": ["HSE06 single point with band energies (6 atoms, 245 k-points, bands at 12 k-points, spin-polarised): 11 min on 16 vCPUs (Intel Xeon).", "PBEsol+U single point, 3 runs (6 atoms, 36 k-points, spin-polarised): 9 to 12 s each on 4 vCPUs (Intel Xeon), summing to 32 s.", "PBEsol+U search for the lowest filling of the orbitals (6 atoms, 36 k-points, spin-polarised, light settings): 26 s on 4 vCPUs (Intel Xeon).", "HSE06 single point (6 atoms, 245 k-points, spin-polarised): 5.0 min on 16 vCPUs (Intel Xeon).", "Together these used 4.2 vCPU-hours."]}}